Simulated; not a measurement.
{"formula": "RbCON4H", "space_group": "P-1", "property": "dielectric response", "method": {"name": "r²SCAN perturbation theory, at 0 K", "program": "dft"}, "notes": ["Harmonic stretches of bonds to H lie several per cent above the real ones.", "Any group that turns in the real crystal, and would add to the static permittivity, is held here in one orientation.", "The indices and the reflectance, at normal incidence, hold well below the gap and above the vibrations, and the polarisability is by Clausius and Mossotti's relation. A single permittivity is a mean over directions, and the single index and the reflectance follow from the mean electronic permittivity. The principal indices are listed lowest first, and the birefringence is their spread.", "Tensors have x along a and y in the plane of a and b, and a Born tensor is that of the atom at its site's listed position, with a row for each direction of the field. An element's sites are numbered in the structure's order.", "The listed frequencies are harmonic, at Γ and transverse, with each degenerate set given once. Stability away from Γ wasn't calculated.", "The remaining notes are on the crystal's structure and ground state.", "The gap in r²SCAN is typically 20 to 30% too narrow, by our tests."], "structure": {"cell": {"a": 4.915, "b": 7.229, "c": 7.417, "alpha": 64.48, "beta": 72.08, "gamma": 89.65}, "sites": [["Rb", "2i", 0.1151, 0.4226, 0.2714], ["C", "2i", 0.3817, 0.9154, 0.7825], ["O", "2i", 0.3362, 0.7252, 0.8359], ["N", "2i", 0.1853, 0.0505, 0.7544], ["N", "2i", 0.3093, 0.2421, 0.6971], ["N", "2i", 0.37, 0.9677, 0.2603], ["N", "2i", 0.4257, 0.7722, 0.3104], ["H", "2i", -0.0289, 0.0243, 0.7644]], "relaxed_in": "r²SCAN", "starting_structure": "a measured one from the Crystallography Open Database"}, "values": {"static_permittivity": 4.56, "electronic_permittivity": 2.39, "ionic_permittivity": 2.16, "refractive_index": 1.55, "principal_refractive_indices": [1.397, 1.61, 1.625], "birefringence": 0.228, "reflectance_below_the_gap": 0.046, "electronic_polarisability_Å3_per_formula_unit": 8.48, "static_permittivity_tensor": [[4.78, -0.12, 0.18], [-0.12, 4.98, -0.27], [0.18, -0.27, 3.91]], "electronic_permittivity_tensor": [[2.64, -0.01, -0.03], [-0.01, 2.54, -0.17], [-0.03, -0.17, 2.0]], "born_charges_e": [{"site": "Rb", "mean": 1.29, "tensor": [[1.3, 0, -0.03], [0, 1.34, -0.12], [-0.03, -0.06, 1.22]]}, {"site": "C", "mean": 1.28, "tensor": [[0.69, 0.14, -0.07], [0.24, 2.66, -0.62], [-0.1, -0.66, 0.49]]}, {"site": "O", "mean": -1.34, "tensor": [[-0.8, -0.12, 0.05], [-0.17, -2.31, 0.5], [0.06, 0.48, -0.9]]}, {"site": "N1", "mean": -0.77, "tensor": [[-1.46, -0.59, 0.21], [0.33, -0.61, 0.08], [-0.08, 0.15, -0.24]]}, {"site": "N2", "mean": -0.26, "tensor": [[-0.3, 0.81, -0.22], [0.62, -0.27, -0.02], [-0.18, -0.04, -0.21]]}, {"site": "N3", "mean": -0.9, "tensor": [[-1.25, 0.36, -0.13], [-0.52, -1.06, 0.21], [0.17, 0.17, -0.39]]}, {"site": "N4", "mean": -0.11, "tensor": [[-0.12, -0.76, 0.19], [-0.53, 0.12, -0.1], [0.14, -0.1, -0.32]]}, {"site": "H", "mean": 0.81, "tensor": [[1.93, 0.18, -0.01], [0.04, 0.15, 0.07], [0.02, 0.06, 0.34]]}], "infrared_active_frequencies_cm-1": [80, 86, 107, 126, 143, 150, 330, 516, 707, 769, 782, 921, 1001, 1067, 1115, 1176, 1287, 1314, 1518, 1688, 2852], "permittivity_that_each_adds": [0.44, 0.58, 0.56, 0.18, 0.04, 0.1, 0.03, 0.01, 0.0, 0.01, 0.01, 0.03, 0.0, 0.04, 0.0, 0.0, 0.0, 0.01, 0.01, 0.05, 0.07], "other_optical_frequencies_cm-1": [42, 48, 68, 75, 90, 106, 117, 147, 153, 343, 515, 710, 774, 783, 944, 1000, 1068, 1114, 1179, 1290, 1313, 1520, 1690, 2853], "highest_polar_longitudinal_frequency_cm-1": 2960}, "ground_state": {"method": "r²SCAN", "program": "dft", "energy_above_hull_meV_per_atom": 208, "magnetic_order": "none"}, "notes_on_the_results": {"notes": ["Of the 2.16 that the ions add to the mean permittivity, 0.58 comes from the vibration at 86 cm⁻¹ (kinetic energy 50% N and 44% Rb), 0.56 from that at 107 cm⁻¹ (48% Rb and 36% N) and 0.44 from that at 80 cm⁻¹ (57% N and 40% Rb). The polar vibrations' mean frequency, weighted by what each adds and taken over inverse squares, is 101 cm⁻¹.", "The lowest optical vibration's kinetic energy is 49% Rb and 36% N, and the highest one's 90% H and 10% N.", "The structure's symmetry forbids piezoelectricity."], "on_the_method": {"known_error": "In our tests against measurements, in r²SCAN, electronic permittivities of main-group and closed-shell compounds were typically 4% too high (65 crystals), and static ones under 20 were 4% off (85, mostly measured at room temperature), but no tested crystal was molecular or hydrogen-bonded."}}, "run_times": {"this_property": ["r²SCAN DFPT Γ-point phonons, permittivity and Born charges with their ground state (16 atoms, 45 k-points, further k-points of its own for the field's response): 25 s on 16 vCPUs (Intel Xeon)."]}}